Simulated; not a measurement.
{"series": "O (off-centre in a vacancy of Ni) paired with another guest in NiSi", "what_changes": "the other guest", "about": "These values are gathered from the members' own records, and the series may have further members that aren't given here. A pair of members is compared in the methods that have both. The methods disagree on it if two put it in opposite orders, each by more than any stated margin, and it's otherwise too close to tell if one is within that margin. Signs are counted likewise. A percentage is null where the mean size is within the margin. Agreement between methods doesn't show that they're right.", "quantities": [{"quantity": "the greatest binding energy among the forms calculated, positive where the two attract, in eV", "methods_and_checks": ["Plane-wave PAW DFT in VASP 6.6.1, at 0 K and with no zero-point energy, in one periodic supercell of the ideal crystal. The learned potential PET-MAD proposed starts, and r²SCAN relaxed them. PBEsol and RPBE are single points on those structures, scaled to each one's own volume, and might themselves prefer others. All three share r²SCAN's corrections for a denser k-mesh and for elastic images. Against five measured pairs of substitutional metals in Cu and Ag, r²SCAN's mean error is 0.03 eV (29%), and it missed our mark on their differences, so close members may be out of order. It binds six measured pairs with interstitial guests in Nb and Ta 8 to 80% too weakly, which met our mark for two interstitials, and missed it for an interstitial with a substitutional guest. Compounds haven't been checked. In three tests in Al and Cu, a larger cell moved r²SCAN's values by 0.001 to 0.08 eV (2 to 60%)."], "members": [{"member": "Al (in place of Si)", "note": "r²SCAN's are 1.85 Å apart. Its own record lists doubts.", "r²SCAN": 0.671, "PBEsol": 0.589, "RPBE": 0.6}, {"member": "As (in place of Si)", "note": "r²SCAN's are 2.91 Å apart. Its own record lists doubts.", "r²SCAN": 0.531, "PBEsol": 0.495, "RPBE": 0.482}, {"member": "C (off-centre in a vacancy of Ni)", "note": "r²SCAN's are 2.54 Å apart. Its own record lists doubts.", "r²SCAN": 1.51, "PBEsol": 1.263, "RPBE": 1.351}, {"member": "F (off-centre in a vacancy of Si)", "note": "r²SCAN's are 2.47 Å apart. Its own record lists doubts.", "r²SCAN": 0.995, "PBEsol": 0.963, "RPBE": 0.952}, {"member": "Ga (in place of Si)", "note": "r²SCAN's are 2.95 Å apart. Its own record lists doubts.", "r²SCAN": 0.185, "PBEsol": 0.183, "RPBE": 0.212}, {"member": "Ge (in place of Si)", "note": "r²SCAN's are 2.95 Å apart. Its own record lists doubts.", "r²SCAN": 0.277, "PBEsol": 0.27, "RPBE": 0.278}, {"member": "H (between the sites)", "note": "r²SCAN's are 2.53 Å apart. Its own record lists doubts.", "r²SCAN": 0.461, "PBEsol": 0.398, "RPBE": 0.413}, {"member": "N (off-centre in a vacancy of Ni)", "note": "r²SCAN's are 2.45 Å apart. Its own record lists doubts.", "r²SCAN": 1.788, "PBEsol": 1.618, "RPBE": 1.59}, {"member": "O (off-centre in a vacancy of Ni)", "note": "r²SCAN's are 2.50 Å apart. Its own record lists doubts.", "r²SCAN": 1.659, "PBEsol": 1.529, "RPBE": 1.472}, {"member": "Pt (in place of Ni)", "note": "r²SCAN's are 3.42 Å apart. Its own record lists doubts.", "r²SCAN": 0.152, "PBEsol": 0.128, "RPBE": 0.126}], "agreement": {"margin": 0.02, "all methods": {"on_each_member's_sign": {"agree": 10, "disagree": 0}, "on_each_pair's_order": {"agree": 45, "disagree": 0}}, "PBEsol against r²SCAN": {"on_each_member's_sign": {"agree": 10, "disagree": 0}, "on_each_pair's_order": {"agree": 45, "disagree": 0}, "mean_difference": -0.0793, "mean_absolute_difference_as_percent_of_the_mean_size": 9.6, "mean_absolute_difference_in_changes_between_members_as_percent_of_their_mean_size": 12.3}, "RPBE against r²SCAN": {"on_each_member's_sign": {"agree": 10, "disagree": 0}, "on_each_pair's_order": {"agree": 45, "disagree": 0}, "mean_difference": -0.0753, "mean_absolute_difference_as_percent_of_the_mean_size": 9.8, "mean_absolute_difference_in_changes_between_members_as_percent_of_their_mean_size": 12.4}}}, {"quantity": "the binding energy of the closest form calculated (r²SCAN's lowest of any within 0.15 Å of the least distance), positive where the two attract, in eV", "methods_and_checks": ["Plane-wave PAW DFT in VASP 6.6.1, at 0 K and with no zero-point energy, in one periodic supercell of the ideal crystal. The learned potential PET-MAD proposed starts, and r²SCAN relaxed them. PBEsol and RPBE are single points on those structures, scaled to each one's own volume, and might themselves prefer others. All three share r²SCAN's corrections for a denser k-mesh and for elastic images. Against five measured pairs of substitutional metals in Cu and Ag, r²SCAN's mean error is 0.03 eV (29%), and it missed our mark on their differences, so close members may be out of order. It binds six measured pairs with interstitial guests in Nb and Ta 8 to 80% too weakly, which met our mark for two interstitials, and missed it for an interstitial with a substitutional guest. Compounds haven't been checked. In three tests in Al and Cu, a larger cell moved r²SCAN's values by 0.001 to 0.08 eV (2 to 60%)."], "members": [{"member": "Al (in place of Si)", "note": "r²SCAN's are 1.85 Å apart. Its own record lists doubts.", "r²SCAN": 0.671, "PBEsol": 0.589, "RPBE": 0.6}, {"member": "As (in place of Si)", "note": "r²SCAN's are 2.91 Å apart. Its own record lists doubts.", "r²SCAN": 0.531, "PBEsol": 0.495, "RPBE": 0.482}, {"member": "C (off-centre in a vacancy of Ni)", "note": "r²SCAN's are 2.54 Å apart. Its own record lists doubts.", "r²SCAN": 1.51, "PBEsol": 1.263, "RPBE": 1.351}, {"member": "F (off-centre in a vacancy of Si)", "note": "r²SCAN's are 2.47 Å apart. Its own record lists doubts.", "r²SCAN": 0.995, "PBEsol": 0.963, "RPBE": 0.952}, {"member": "Ga (in place of Si)", "note": "r²SCAN's are 2.03 Å apart. Its own record lists doubts.", "r²SCAN": 0.163, "PBEsol": 0.096, "RPBE": 0.163}, {"member": "Ge (in place of Si)", "note": "r²SCAN's are 2.95 Å apart. Its own record lists doubts.", "r²SCAN": 0.277, "PBEsol": 0.27, "RPBE": 0.278}, {"member": "H (between the sites)", "note": "r²SCAN's are 2.02 Å apart. Its own record lists doubts.", "r²SCAN": 0.447, "PBEsol": 0.369, "RPBE": 0.394}, {"member": "N (off-centre in a vacancy of Ni)", "note": "r²SCAN's are 2.45 Å apart. Its own record lists doubts.", "r²SCAN": 1.788, "PBEsol": 1.618, "RPBE": 1.59}, {"member": "O (off-centre in a vacancy of Ni)", "note": "r²SCAN's are 2.31 Å apart. Its own record lists doubts.", "r²SCAN": 1.547, "PBEsol": 1.412, "RPBE": 1.348}, {"member": "Pt (in place of Ni)", "note": "r²SCAN's are 2.84 Å apart. Its own record lists doubts.", "r²SCAN": 0.099, "PBEsol": 0.078, "RPBE": 0.087}], "agreement": {"margin": 0.02, "all methods": {"on_each_member's_sign": {"agree": 10, "disagree": 0}, "on_each_pair's_order": {"agree": 43, "disagree": 0, "too_close_to_tell": 2}}, "PBEsol against r²SCAN": {"on_each_member's_sign": {"agree": 10, "disagree": 0}, "on_each_pair's_order": {"agree": 44, "disagree": 0, "too_close_to_tell": 1}, "mean_difference": -0.0875, "mean_absolute_difference_as_percent_of_the_mean_size": 10.9, "mean_absolute_difference_in_changes_between_members_as_percent_of_their_mean_size": 11.8}, "RPBE against r²SCAN": {"on_each_member's_sign": {"agree": 10, "disagree": 0}, "on_each_pair's_order": {"agree": 44, "disagree": 0, "too_close_to_tell": 1}, "mean_difference": -0.0783, "mean_absolute_difference_as_percent_of_the_mean_size": 9.8, "mean_absolute_difference_in_changes_between_members_as_percent_of_their_mean_size": 12.2}}}]}